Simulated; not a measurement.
{"formula": "Ag2MgGeSe4", "space_group": "I-4", "property": "surface energy and band edges", "of": {"face": "(1 1 0)", "terminations": ["AgGeSe2, with Se at 1.95 Å beneath it as cut", "Se, with AgMg at 0.18 Å beneath it as cut"]}, "method": {"name": "r²SCAN+rVV10 on a slab", "program": "dft"}, "notes": ["The cut breaks 4.2 Ag–Se (2.62 to 2.67 Å), 2.1 Ge–Se (2.37 Å) and 2.1 Mg–Se (2.56 Å) bonds per nm², for the two new faces together.", "The slab's two sides differ, so its energy and stress are their means, and any pair of numbers is in the order of the terminations.", "The slab is bare and stoichiometric. A learned potential (PET-OMat) chose its cut.", "The remaining notes are on the crystal's structure and ground state.", "r²SCAN+rVV10 puts Cu's and Ag's filled d levels too high, so such a compound's gap is typically 0.6 to 1.1 eV too narrow, and can close."], "caution": "Some of these results are doubtful; see the notes after them.", "structure": {"cell": {"a": 5.997, "c": 11.311}, "sites": [["Ag", "2a", 0, 0, 0], ["Ag", "2c", 0, 0.5, 0.25], ["Mg", "2b", 0, 0, 0.5], ["Ge", "2d", 0, 0.5, 0.75], ["Se", "8g", 0.2252, 0.2665, 0.63]], "relaxed_in": "r²SCAN+rVV10", "starting_structure": "a calculated one from the Alexandria database", "slab": {"atoms": 40, "thickness_A": 21.2, "surface_cell": {"a": 7.07, "b": 7.07, "gamma": 106.3}}}, "values": {"mean_surface_energy_J_per_m2": null, "ionisation_energy_eV": null, "electron_affinity_eV": null}, "ground_state": {"method": "r²SCAN+rVV10", "program": "dft", "energy_above_hull_meV_per_atom": 29, "magnetic_order": "none"}, "notes_on_the_results": {"notes": ["As cut, the slab has an electric field inside, from a polar cut or from charge that passes between its sides, and it wasn't relaxed. Another termination of this face needn't have one. Such a field tilts a slab's levels, and makes its energy depend on its thickness. So its figures are unreliable, and none is given as a value."], "on_the_method": {"known_error": "None applies, since it gives no value."}}, "run_times": {"this_property": ["The learned potential PET-OMat, first guess at the structure, which DFT may not use (8 atoms): 7 s on 4 vCPUs (AMD EPYC).", "The learned potential PET-OMat, screening and relaxations of candidate slabs, 5 runs (at most 128 atoms): from 73 s (1 face) to 7.9 min (14 faces) on 16 vCPUs (AMD EPYC), summing to 14 min.", "r²SCAN+rVV10 single point, 35 runs: from 12 s (16 atoms, 96 k-points) to 7.4 min (96 atoms, 28 k-points, cell with vacuum) on 16 vCPUs (AMD EPYC), summing to 61 min.", "r²SCAN+rVV10 single point, 6 runs: from 17 s (8 atoms, 128 k-points) to 49 s (16 atoms, 80 k-points) on 4 vCPUs (AMD EPYC), summing to 2.9 min.", "r²SCAN+rVV10 relaxation in a fixed cell, 7 runs (cell with vacuum): from 55 s (32 atoms, 8 k-points, 7 steps) to 4.6 min (80 atoms, 6 k-points, 9 steps) on 16 vCPUs (AMD EPYC), summing to 16 min.", "r²SCAN+rVV10 single point with band energies, 3 runs (cell with vacuum): from 1.9 min (48 atoms, 16 k-points, bands at 20 k-points) to 4.1 min (80 atoms, 12 k-points, bands at 14 k-points) on 16 vCPUs (AMD EPYC), summing to 8.0 min.", "r²SCAN+rVV10 single point with band energies, 2 runs (8 atoms, bands at 1 k-point): 9 s (75 k-points) and 11 s (5×5×5 k-mesh) on 4 vCPUs (AMD EPYC).", "HSE06 single point with band energies (8 atoms, 75 k-points, bands at 2 k-points): 35 s on 16 vCPUs (AMD EPYC).", "HSE06 single point (32 atoms, 6 k-points, cell with vacuum): 17 min on 16 vCPUs (AMD EPYC).", "Together these used 31 vCPU-hours.", "These runs were for 9 cuts of its faces together."]}}